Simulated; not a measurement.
{"formula": "YPO4·2H2O", "space_group": "C2/c", "property": "refractive index and optical absorption", "method": {"name": "r²SCAN+rVV10 by independent particles, moved to HSE06's gap, without excitons, local fields, phonons or spin–orbit coupling", "program": "dft", "known_error": "In our tests on 54 crystals with direct gaps over 1.2 eV, it missed the refractive index measured below the gap by 3% on average, while Abbe numbers were about a quarter too high, and absorption near the edge was often only half the measured."}, "notes": ["Local fields would lower the index and the absorption most for light polarised perpendicular to its layers. In our tests on four layered semiconductors, that index less the one within the layers was 0.2 to 0.6 too high, so a large birefringence may be half the real one, and a small one many times too small or of the wrong sign.", "The onsets share the error of HSE06's gap. In our tests on 19 crystals other than halides to which it gave over 6 eV, HSE06 missed the measured gap, mostly an edge of absorption, by 0.65 eV on average, and was usually too narrow.", "The remaining notes are on the crystal's structure and ground state.", "The gap in r²SCAN+rVV10 is typically 20 to 30% too narrow, by our tests."], "structure": {"cell": {"a": 6.136, "b": 14.89, "c": 5.551, "beta": 116.04}, "sites": [["Y", "4e", 0, 0.1697, 0.25], ["H", "8f", 0.2478, 0.0847, 0.7638], ["H", "8f", 0.2484, 0.0013, 0.5868], ["P", "4e", 0, 0.6696, 0.25], ["O", "8f", 0.0871, 0.2719, 0.5806], ["O", "8f", 0.2213, 0.0666, 0.5821], ["O", "8f", 0.2243, 0.3873, 0.922]], "relaxed_in": "r²SCAN+rVV10", "starting_structure": "a calculated one from the Materials Project"}, "values": {"refractive_index_at_long_wavelengths": 1.63, "electronic_permittivity": 2.66, "refractive_index_at_589_nm": 1.64, "refractive_index_at_589_nm_by_polarisation": {"at 51° from a": 1.63, "along b": 1.64, "at 25° from c": 1.66}, "birefringence_at_long_wavelengths": 0.029, "birefringence_at_589_nm": 0.03, "abbe_number": 76, "onset_of_direct_absorption_at_1_per_μm_eV": 8.18, "onset_above_band_gap_eV": 0.38, "onset_of_direct_absorption_at_10_per_μm_eV": 8.28, "direct_absorption_at_589_nm_per_μm": 0, "efficiency_of_an_ideal_solar_cell_0.5_μm_thick_by_direct_absorption_percent": 0.0}, "ground_state": {"method": "r²SCAN+rVV10", "program": "dft", "energy_above_hull_meV_per_atom": 10, "magnetic_order": "none"}, "notes_on_the_results": {"notes": ["Every transition is moved up by 1.28 eV, which makes the least direct gap 7.85 eV, as in HSE06. The band gap in HSE06 is 7.81 eV, and without phonons nothing is absorbed between the two.", "The transition across r²SCAN+rVV10's least direct gap, at Γ, is weak: its Kane energy 2|p|²/m is 0.01 eV, as a mean over polarisations. That is summed over the 2 transitions within about 0.03 eV of the lowest. The first transition at that point whose mean Kane energy is 1 eV or more lies 0.28 eV higher.", "Direct absorption that is under 1 per μm, but can still matter in a thick piece, begins at the least direct gap of 7.85 eV.", "Some polarisation reaches 1 per μm at 8.14 eV, and at 8.28 eV all of them do, a spread of 0.14 eV. The first polarisation lies at 5° from a and the last along b, 90° apart.", "Up to 15 eV, the mean ε₂, smoothed, has peaks of 1.3 at 8.5 eV, 3.9 at 9.9 eV and 2.7 at 11.9 eV."]}, "run_times": {"this_property": ["HSE06 single point with band energies (24 atoms, 24 k-points, bands at 3 k-points): 15 s on 16 vCPUs (AMD EPYC).", "r²SCAN+rVV10 single point with independent-particle optics, 2 runs (24 atoms, 75 k-points): 11 s (1 k-point for the optics, 55 empty bands) and 2.0 min (74 empty bands) on 16 vCPUs (AMD EPYC).", "Together these used 39 vCPU-minutes."]}}